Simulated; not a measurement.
{"formula": "Zn2InSbO6", "space_group": "R3", "property": "lattice thermal conductivity", "of": {"temperature_K": 600}, "method": {"name": "the phonons' Boltzmann equation with three-phonon, four-phonon and isotope scattering, and wave-like tunnelling between branches, on forces from r²SCAN", "program": "The DFT code, phono3py 4.13 and FourPhonon 1.3, with our own scripts for the force constants", "known_error": "In our test of r²SCAN near 300 K on 7 crystals with such strongly damped phonons, it was typically a factor of 1.4 from the measured value, and mostly too low."}, "notes": ["The crystal is taken as perfectly ordered, and any mixing of its elements on one kind of site, as in a solid solution, would usually lower the conductivity, and greatly if their masses differ widely.", "The conductivity is a mean over directions, for the perfect lattice as it is at 0 K, whether or not that survives to this temperature.", "The force constants were fitted to the forces in 142 randomly displaced supercells, with Born charges found by perturbation theory with r²SCAN.", "The strongest bonds set the cubic forces' share, which says little of a loosely held atom.", "The carriers' medians are weighted by the heat that each mode carries, and that of the free path needn't be the product of the other two. These medians follow whichever modes still carry the heat, so more scattering can raise them.", "Branches are counted from the lowest at each wavevector.", "The phonons' mesh has 1,089 wavevectors, and a listed mode's share of the heat is that of all its equivalent wavevectors together. The modes nearest Γ also stand for the longer waves that the mesh misses, so their shares, and those of the lowest frequencies, depend on the mesh. The four-phonon rates are sampled at random, so the lifetime and share of a mode that is scattered mostly that way can be far off.", "Tunnelling between branches is in the conductivity, and is left out of the shares of the heat and of the medians.", "An element's sites are numbered in the order in which the structure lists them.", "Wavevectors q are in the reciprocal axes of the conventional cell.", "The values leave out spin–orbit coupling.", "The remaining notes are on the crystal's structure and ground state.", "The gap of an oxide of Zn, Cd, In or tetravalent Sn in r²SCAN is often half the real one."], "caution": "Some of these results are doubtful; see the notes after them.", "values": {"conductivity_W_per_m_K": 2.8, "conductivity_by_axis_W_per_m_K": {"a": 2.8, "b": 2.8, "c": 2.7}, "isotopically_pure_conductivity_W_per_m_K": 2.8, "conductivity_in_100_nm_grains_W_per_m_K": 2.3, "conductivity_by_axis_within_one_100_nm_grain_W_per_m_K": {"a": 2.3, "b": 2.3, "c": 2.2}, "frequency_below_which_heat_is_carried_in_100_nm_grains_cm-1": {"50%": 72, "90%": 233}, "percent_of_heat_by_the_lowest_three_branches_in_100_nm_grains": 69, "lattice_thermal_diffusivity_mm2_per_s": 0.81, "isochoric_heat_capacity_MJ_per_m3_K": 3.4, "heat_carriers": {"median_free_path_nm": 17, "median_speed_km_per_s": 3.0, "median_lifetime_ps": 4.9, "percent_of_heat_capacity_that_carries_half_the_heat": 0.41}, "frequency_below_which_heat_is_carried_cm-1": {"50%": 63, "90%": 189}, "percent_of_heat_by_frequency_cm-1": {"0 to 50": 43, "50 to 100": 32, "100 to 150": 8, "150 to 200": 8, "200 to 250": 2, "250 to 300": 2, "300 to 350": 2, "over 350": 4}, "percent_of_heat_by_branch": {"1": 18, "2": 31, "3": 26, "4": 3, "5": 2, "6": 2, "7 to 30": 18}, "modes_that_carry_the_most_heat": [{"branch": 3, "at": "q = (1/11, 0, 0)", "equivalent_wavevectors": 6, "frequency_cm-1": 45, "speed_km_per_s": 6.6, "lifetime_ps": 13, "percent_of_heat": 9.1}, {"branch": 2, "at": "q = (1/11, 0, 0)", "equivalent_wavevectors": 6, "frequency_cm-1": 23, "speed_km_per_s": 3.4, "lifetime_ps": 28, "percent_of_heat": 5.1}, {"branch": 2, "at": "q = (1/11, 0, 1/3)", "equivalent_wavevectors": 6, "frequency_cm-1": 35, "speed_km_per_s": 3.3, "lifetime_ps": 24, "percent_of_heat": 4.2}, {"branch": 3, "at": "q = (0, 0, 1/3)", "equivalent_wavevectors": 2, "frequency_cm-1": 48, "speed_km_per_s": 5.9, "lifetime_ps": 16, "percent_of_heat": 4.1}, {"branch": 1, "at": "q = (1/11, 0, 0)", "equivalent_wavevectors": 6, "frequency_cm-1": 20, "speed_km_per_s": 3.0, "lifetime_ps": 22, "percent_of_heat": 3.1}, {"branch": 3, "at": "q = (0, 1/11, 1/3)", "equivalent_wavevectors": 6, "frequency_cm-1": 63, "speed_km_per_s": 5.9, "lifetime_ps": 5.5, "percent_of_heat": 3.0}, {"branch": 3, "at": "q = (1/11, 0, 1/3)", "equivalent_wavevectors": 6, "frequency_cm-1": 64, "speed_km_per_s": 5.9, "lifetime_ps": 5.1, "percent_of_heat": 2.9}, {"branch": 2, "at": "q = (0, 1/11, 1/3)", "equivalent_wavevectors": 6, "frequency_cm-1": 35, "speed_km_per_s": 3.2, "lifetime_ps": 16, "percent_of_heat": 2.6}], "heat_capacity_weighted_anharmonic_linewidth_percent_of_frequency": 5.9, "cubic_forces_at_classical_thermal_displacements_percent_of_harmonic": 21, "four_phonon_percent_of_heat_carrying_phonons_scattering": 21, "tunnelling_percent_of_conductivity": 24}, "structure": {"cell": {"a": 5.281, "c": 14.074}, "sites": [["Zn", "3a", 0, 0, 0], ["Zn", "3a", 0, 0, 0.4951], ["In", "3a", 0, 0, 0.218], ["Sb", "3a", 0, 0, 0.7113], ["O", "9b", 0.0022, 0.7089, 0.6197], ["O", "9b", 0.0271, 0.339, 0.7808]], "relaxed_in": "r²SCAN", "starting_structure": "a calculated one, made by putting other elements into a structure from the Materials Project or the Crystallography Open Database and relaxing it with the learned potential PET-OMat"}, "ground_state": {"method": "r²SCAN", "program": "dft", "energy_above_hull_meV_per_atom": 13, "magnetic_order": "none"}, "notes_on_the_results": {"notes": ["The conductivity would be 22% higher without four-phonon scattering, and unchanged in the relaxation-time approximation.", "Our own correction for the longest sound waves, which phono3py's mesh samples poorly, gives 12% of the conductivity.", "The grains' walls are taken to scatter every phonon. The conductivity in grains includes 0.66 W/(m K) of tunnelling, which was calculated again with the walls' scattering added to the modes' widths. The values by axis within one grain include tunnelling.", "Tunnelling isn't calculated again for the mean values without four-phonon scattering and with one isotope of each element, but is held at 0.66 W/(m K).", "By the fitted force constants, the lowest optical mode at Γ is 107 cm⁻¹, moving the atoms mostly along c, with 77% of its kinetic energy on Zn (49% on Zn1 and 28% on Zn2) and 11% on Sb; and the lowest mode of the waves that double the cell, at q = (0, 1/2, 1), is 82 cm⁻¹, with 47% of its kinetic energy on Zn (32% on Zn1 and 15% on Zn2), 20% on In, 19% on Sb and 14% on O. A mode can be low because its atoms are heavy, so these shares needn't show which atom is held most loosely.", "At 600 K its phonons are strongly damped. Heat then also shifts their frequencies, which is left out, and can change the value by a third or more.", "A separate calculation of its harmonic spectrum, by frozen waves, found no imaginary mode at its own wavevectors."]}, "run_times": {"this_property": ["Drawing of randomly displaced supercells: 1 s on 4 vCPUs (AMD EPYC).", "r²SCAN single point, 56 runs: from 5 s (50 atoms, 12 k-points) to 14 s (50 atoms, 3×3×3 k-mesh) on 16 vCPUs, summing to 8.7 min.", "r²SCAN single point, 90 runs: from 13 s (30 atoms, 18 k-points) to 27 s (50 atoms, 9 k-points) on 4 vCPUs (AMD EPYC), summing to 28 min.", "r²SCAN DFPT permittivity and Born charges with their ground state (10 atoms, 5×5×5 k-mesh, further k-points of its own for the field's response): 67 s on 4 vCPUs (Intel Xeon Platinum 8488C).", "phono3py and FourPhonon, phonon Boltzmann transport with three-phonon scattering and randomly sampled four-phonon processes, after a fit of force constants to given forces (10 atoms, 1,089 three-phonon q-points): 4.3 min on 16 vCPUs (Intel Xeon).", "Together these used 5.4 vCPU-hours."]}}